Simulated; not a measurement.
{"formula": "LaRh3GeB", "space_group": "Cmcm", "property": "relaxed structure and formation energy", "method": {"name": "r²SCAN", "program": "dft", "known_error": "On alloys and other crystals with few anions or none in our tests, it missed measured formation enthalpies by 0.05 eV per atom and volumes by 1.5% on average. Its competing phases and elements may have used any of our builds. Put on one zero, their energies agreed within 0.13 meV per atom in nine of ten, but about one magnetic run in fifty ended in another state."}, "notes": ["A learned potential took the relaxation's first steps, and DFT finished it. No distortion of lower symmetry was looked for, except any that an order of spins or orbitals brings, so the crystal may be unstable against one.", "The hull is built from a list of measured and predicted phases of these elements, in the same method. Most of those were relaxed by a learned potential and then loosely by DFT, which in a few left the potential's cell as it was.", "In our tests the cohesive energies of 22 transition metals missed by 0.4 eV per atom on average, and a compound carries its elements' errors in proportion.", "The states at the Fermi level are averaged over about 0.1 eV.", "A label such as Rh1 counts that element's sites, in the structure's order.", "Our list of phases has no other structure of this formula, so none was compared."], "structure": {"cell": {"a": 5.755, "b": 12.303, "c": 5.783}, "sites": [["La", "4c", 0, 0.2462, 0.25], ["Rh", "4c", 0, 0.6931, 0.25], ["Rh", "8e", 0.2543, 0, 0], ["Ge", "4c", 0, 0.8882, 0.25], ["B", "4c", 0, 0.5253, 0.25]], "relaxed_in": "r²SCAN", "before_relaxation": {"source": "a calculated one from the Alexandria database", "space_group": "Cmcm", "cell": {"a": 5.791, "b": 12.36, "c": 5.825}, "sites": [["La", "4c", 0, 0.2461, 0.25], ["Rh", "4c", 0, 0.6905, 0.25], ["Rh", "8e", 0.2531, 0, 0], ["Ge", "4c", 0, 0.8858, 0.25], ["B", "4c", 0, 0.5227, 0.25]]}}, "values": {"formation_energy_eV_per_atom": -0.781, "energy_above_hull_meV_per_atom": 48, "cohesive_energy_eV_per_atom": 5.84, "band_gap_eV": 0.0, "states_at_fermi_level_per_eV_per_atom": 0.28, "unenhanced_sommerfeld_coefficient_mJ_per_K2_per_mol_of_atoms": 0.67, "density_g_per_cm3": 8.61, "volume_Å3_per_atom": 17.06, "magnetic_order": "none", "dimensions_of_bonding": 3, "is_polar": false, "nearest_neighbours_Å": {"Rh–B": 2.05, "Rh–Ge": 2.4, "La–Rh": 2.95}, "neighbours": {"La": "4 Rh (2 at 2.95 and 2 at 2.99 Å), 4 Ge (2 at 3.33 and 2 at 3.37 Å) and 1 B at 3.43 Å [4 more B at 3.96 to 4.03 Å]", "Rh1": "1 B at 2.06 Å, 1 Ge at 2.40 Å (B–Rh–Ge 180°), 4 La (2 at 2.95 and 2 at 2.99 Å) and 4 Rh at 3.12 Å", "Rh2": "2 B at 2.05 Å (93° apart), 2 Ge at 2.48 Å and 6 Rh at 2.83 to 3.12 Å", "Ge": "5 Rh (1 at 2.40 and 4 at 2.48 Å), 4 La (2 at 3.33 and 2 at 3.37 Å) and 2 B at 3.34 Å", "B": "5 Rh (4 at 2.05 and 1 at 2.06 Å) and 1 La at 3.43 Å"}, "shortest_distances_of_other_pairs_Å": {"Ge–Ge": 3.99}, "lowest_mixture_of_other_formulas": [{"formula": "LaRh3Ge2", "space_group": "Imma", "share_of_atoms": 0.4, "formation_energy_eV_per_atom": -0.911, "structure_is_by_analogy": true}, {"formula": "La2Rh9B6", "space_group": "P6/mmm", "share_of_atoms": 0.283, "formation_energy_eV_per_atom": -0.709, "structure_is_from": "the Materials Project"}, {"formula": "La2Rh5B4", "space_group": "Fmmm", "share_of_atoms": 0.183, "formation_energy_eV_per_atom": -0.762, "structure_is_from": "the Materials Project"}, {"formula": "LaRh2Ge", "space_group": "Cmcm", "share_of_atoms": 0.133, "formation_energy_eV_per_atom": -0.931, "structure_is_from": "OQMD"}], "energy_above_that_mixture_meV_per_atom": 48}, "notes_on_the_results": {"notes": ["The formation energy is relative to double hcp La, fcc Rh, diamond Ge and α-rhombohedral B.", "No lower state came from starting with parallel spins.", "Its electrons could fill whole bands, but these overlap the next by at least 0.83 eV."]}, "run_times": {"relaxation_and_ground_state": ["The learned potential PET-MAD, first guess at the structure, which DFT may not use (12 atoms): 36 s on 4 vCPUs (Intel Xeon).", "r²SCAN single point, 4 runs (12 atoms): from 10 s (144 k-points, light settings) to 18 s (144 k-points, spin-polarised, light settings) on 4 vCPUs (AMD EPYC), summing to 57 s.", "r²SCAN single point (12 atoms, 480 k-points): 10 s on 16 vCPUs (AMD EPYC).", "r²SCAN relaxation (12 atoms, 200 k-points, 6 steps): 12 s on 16 vCPUs (AMD EPYC).", "r²SCAN single point with band energies (12 atoms, 300 k-points, bands at 207 k-points): 17 s on 16 vCPUs (AMD EPYC).", "Together these used 17 vCPU-minutes."]}}